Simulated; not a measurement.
{"formula": "AgSeF6", "space_group": "P312", "property": "electric field gradients and quadrupole couplings", "method": {"name": "r²SCAN", "program": "dft", "known_error": "In our tests on 74 crystals, 83 quadrupole couplings of various elements lay typically 10% from the measured ones, and within 25% four times in five, though small ones can be far off."}, "notes": ["The gradients are for atoms at rest. Vzz is the tensor's principal value of largest size."], "caution": "Some of these results are doubtful; see the notes after them.", "values": {"sites": {"Ag": {"Vzz_1e21_V_per_m2": -2.81, "asymmetry": 0.0, "Vzz_axis": "along c"}, "Se": {"Vzz_1e21_V_per_m2": 0.16, "asymmetry": 0.0}, "F": {"Vzz_1e21_V_per_m2": 20.7, "asymmetry": 0.1}}}, "structure": {"cell": {"a": 5.204, "c": 5.044}, "sites": [["Ag", "1a", 0, 0, 0], ["Se", "1d", "1/3", "2/3", 0.5], ["F", "6l", 0.0478, 0.3733, 0.2831]], "relaxed_in": "r²SCAN", "starting_structure": "a calculated one from the Alexandria database"}, "ground_state": {"method": "r²SCAN", "program": "dft", "energy_above_hull_meV_per_atom": 86, "magnetic_order": "none"}, "notes_on_the_results": {"notes": ["By Löwdin's projections, Ag's d orbitals hold 9.72 electrons, and dxy + dx²−y² − (dxz + dyz)/2 − dz² is 0.00, with z along the axis of Vzz. These counts move charge from anions to cations, so they compare only between sites with like neighbours, and to about 0.03 electron. A positive imbalance makes Vzz more positive, but uneven p orbitals, which aren't counted, often outweigh it.", "At Se and F, a coarser mesh of k-points may change the gradient by up to a quarter, or by 0.04 × 10²¹ V/m² where it is small.", "The remaining notes are on the crystal's structure and ground state.", "In our runs, under 1% of the halogen-rich crystals that began from a measured structure were metals without moments. So the real crystal may distort, split its valences or take moments, and have a gap, though HSE06 seldom opened one in such a metal's own structure."]}, "run_times": {"this_property": ["r²SCAN single point with electric field gradients, 2 runs (8 atoms): 11 s (1,872 k-points) and 15 s (16×16×16 k-mesh) on 16 vCPUs (AMD EPYC).", "r²SCAN single point (8 atoms, 10×10×10 k-mesh): 30 s on 4 vCPUs (AMD EPYC).", "Together these used 8.9 vCPU-minutes."]}}